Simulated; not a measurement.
{"material": "amorphous InGaZnO₄", "defect": "Ge in place of Ga", "method": "These results are calculated by density functional theory, in the hybrid HSE06 unless a key names another functional. The film is modelled by 6 periodic cells, with no surface, which were chosen from 8 for a low energy and a wide gap. First the learned potential PET-MAD-S 1.6 quenched them from the melt at about 60 K/ps, with springs to keep hot anions from pairing. r²SCAN then aged each by keeping whichever of over 100 local disturbances lowered it, and r²SCAN+rVV10 relaxed it to zero stress. Plain r²SCAN then relaxed its atoms once more. Each site is a random Ga atom of a cell. The film only relaxes about the defect, and isn't melted or annealed with it, so an impurity that was there during growth may be bonded otherwise. Our plane-wave PAW DFT code relaxed each charge at fixed volume and spin, first in r²SCAN (500 eV) from distorted starts and from the neighbouring charges' structures, and then in HSE06 (450 eV) from the best of those, at the k-point (¼, ¼, ¼), with Γ too for the band edges. Spin–orbit coupling and zero-point motion are left out. Charged cells have Kumagai and Oba's correction, and vertical levels that of Gake et al., both in our own code, with the film's dielectric constants from perturbation theory in r²SCAN, at Γ in one to three of its cells.", "known_error": "In our tests, mostly on vacancies, H and main-group guests in oxides and nitrides, a site's thermodynamic level in HSE06 moved by 0.05 eV in VASP at the same structures (root mean square), by 0.2 in a cell four times as large, and by 0.2 with 60% more starts, which moved a mean of six sites by 0.1. Most hardly moved, and a few by 1 eV or more. Those starts moved HSE06's vertical levels by 0.4 eV, and formation energies in both HSE06 and r²SCAN by 0.2, apart from two sites in Si₃N₄. Where we compared them, HSE06's gaps of such cells lay from about 1.5 eV under measured ones (SiO₂ and AlN) to about 1 over (Nb₂O₅), so whether a level near an edge is in a real film's gap isn't settled.", "check_against_measurements": "In HSE06, eleven vertical levels in amorphous oxides were 0.9 eV from measured absorption, photoemission and detrapping energies (root mean square), which misses our bar of 0.6, though an absorption also has the attraction that these leave out. The error in a change was 1.2 eV, against 2.1 for predicting none. HSE06's thermodynamic levels in two silicate glasses failed against redox potentials in melts: under 80% of pairs were in order, and changes were worse than predicting none. A melt compensates each charge and these cells don't, and the errors follow the defect's charge, by about 1 eV for each unit.", "definitions": "A level is the Fermi level at which two relaxed charges are equal in energy, whatever barrier lies between them. A vertical level keeps the atoms of its first charge, and has no attraction between electron and hole. Each method's edges are its own highest filled and lowest empty levels of the same cell with nothing added. They can be tail states, and they and the film's own traps can lie on the miscoordinated atoms that a fast quench leaves. U is the level at which a charge gains an electron less that at which it loses one. It is given only at sites where every carrier is on or beside the defect, and the spin on the Ge changes in both steps with no bond between anions made or broken, so its mean needn't be the difference of the mean levels. A carrier counts as spread if under about half of it lies in a sphere of 15 atoms' volume. So small a cell can't hold a shallow, hydrogen-like state. A state with no unpaired electron is spin-restricted. Each method has its own state of each charge, which is the lowest that it found, except that one with a spread carrier has to be 0.7 eV lower to count, and one with a carrier trapped elsewhere 0.5 eV. Charges that weren't tried can be lower, as the film itself can trap further carriers. A bond is any contact within 0.45 Å of the covalent radii's sum that no third atom bridges at over 80°. Formation energies have the Fermi level at the method's own valence edge, and exchange atoms with Ge and α-Ga. They leave out what the glass itself gained, where undoing the defect shows a gain. If the Ge held all the change, its formal valence would be the charge plus 3. An atom's spin or share is that in its Voronoi cell.", "charges_tried": ["+1", "0", "−1"], "site": "5 of 6", "place_angstrom": [7.7, 9.01, 9.91], "bonds_of_the_Ga_that_was_there_in_r2scan": "O at 1.80, O at 1.84, O at 1.86, O at 1.87 Å", "the_host_cells_atoms_by_number_of_bonds_in_r2scan": {"Ga": {"4": 8, "5": 6, "6": 1}, "In": {"5": 9, "6": 6}, "O": {"3": 26, "4": 33, "5": 1}, "Zn": {"4": 9, "5": 6}}, "structure_before_relaxing_made_from_the_r2scan_host": {"lattice_angstrom": [[10.6, -0.059, 0.395], [-0.066, 11.175, 0.141], [0.393, 0.138, 10.858]], "positions_angstrom": {"Ga1": [1.38, 1.58, 4.5], "Ga2": [7.53, 7.0, 7.79], "Ga3": [9.62, 3.79, 11.62], "Ga4": [6.83, 8.03, 1.94], "Ga5": [9.24, 5.79, 5.77], "Ga6": [1.79, 3.6, 10.09], "Ga7": [8.9, 9.95, 2.84], "Ga8": [10.63, 9.94, 10.48], "Ga9": [6.16, 10.02, 4.34], "Ga10": [10.18, 0.3, 7.82], "Ga11": [4.55, 5.73, 8.02], "Ga12": [0.6, 0.94, 1.08], "Ga13": [3.79, 7.86, 2.95], "Ga14": [2.96, 10.73, 3.1], "In15": [4.74, 8.88, 8.29], "In16": [4.04, 1.18, 6.01], "In17": [5.61, 6.95, 5.17], "In18": [6.97, 5.19, 2.85], "In19": [2.23, 6.42, 6.03], "In20": [8.05, 1.34, 9.71], "In21": [6.56, 4.03, 5.97], "In22": [4.73, 2.64, 8.94], "In23": [10.04, 5.07, 8.82], "In24": [2.7, 0.05, 8.93], "In25": [8.59, 1.82, 3.44], "In26": [10.65, 8.45, 7.77], "In27": [0.81, 7.82, 3.64], "In28": [9.82, 7.12, 0.9], "In29": [0.23, 4.5, 3.02], "O30": [0.6, 2.84, 11.37], "O31": [8.21, 6.08, 9.19], "O32": [2.21, 4.14, 2.46], "O33": [0.51, 6.43, 2.05], "O34": [2.48, 11.25, 4.87], "O35": [0.88, 3.6, 8.49], "O36": [1.32, 8.24, 10.39], "O37": [10.33, 5.34, 10.89], "O38": [8.12, 6.76, 2.06], "O39": [5.58, 7.15, 3.04], "O40": [2.74, 2.77, 5.14], "O41": [0.54, 1.57, 6.31], "O42": [2.83, 6.67, 3.99], "O43": [5.39, 4.55, 9.18], "O44": [3.86, 10.44, 7.25], "O45": [8.47, 1.33, 7.61], "O46": [1.84, 1.09, 2.49], "O47": [6.68, 8.7, 5.5], "O48": [3.15, 2.37, 10.46], "O49": [8.86, 3.96, 2.55], "O50": [7.97, 11.05, 4.67], "O51": [1.2, -0.35, -0.07], "O52": [6.78, 8.56, 8.34], "O53": [3.13, 1.77, 7.86], "O54": [9.65, 8.81, 4.06], "O55": [5.58, 0.54, 4.77], "O56": [8.51, 3.34, 10.25], "O57": [6.19, 5.92, 7.02], "O58": [2.16, 9.14, 2.52], "O59": [5.65, 2.38, 6.96], "O60": [4.06, 10.01, 10.06], "O61": [4.07, 7.58, 6.56], "O62": [4.29, 9.35, 4.07], "O63": [10.51, 2.56, 4.36], "O64": [3.48, 7.29, 1.2], "O65": [7.12, 10.67, 10.28], "O66": [7.86, 2.65, 5.19], "O67": [10.95, 5.73, 5.14], "O68": [5.98, 4.92, 0.96], "O69": [9.68, 0.44, 2.34], "O70": [9.35, 9.18, 1.2], "O71": [4.34, 11.2, 1.99], "O72": [1.4, 8.38, 5.66], "O73": [4.21, 7.08, 9.25], "O74": [0.95, 6.62, 7.83], "O75": [9.0, 7.33, 6.73], "O76": [7.11, 1.85, 1.99], "O77": [5.32, 4.84, 4.45], "O78": [6.61, 8.07, 11.09], "O79": [1.01, 10.21, 8.31], "O80": [9.51, 10.02, 7.08], "O81": [9.87, 11.61, 9.85], "O82": [7.02, 9.69, 2.68], "O83": [9.47, 8.56, 9.65], "O84": [2.6, 5.19, 10.42], "O85": [4.55, 2.83, 2.53], "O86": [6.02, 1.85, 10.33], "O87": [9.13, 4.42, 7.02], "O88": [7.72, 5.6, 4.8], "O89": [3.25, 4.88, 7.04], "Zn90": [2.38, 8.95, 0.52], "Zn91": [7.26, 0.97, 6.08], "Zn92": [7.14, 4.77, 10.0], "Zn93": [3.66, 4.05, 3.83], "Zn94": [3.07, 9.4, 5.75], "Zn95": [8.57, 9.28, 5.63], "Zn96": [1.99, 3.18, 6.99], "Zn97": [5.28, 6.62, 10.97], "Zn98": [5.12, -0.26, 0.12], "Zn99": [5.55, 1.21, 2.92], "Zn100": [2.28, 5.76, 1.36], "Zn101": [5.82, 2.95, 1.01], "Zn102": [2.97, 2.49, 1.53], "Zn103": [9.54, 2.65, 6.36], "Zn104": [2.14, 6.77, 9.43], "Ge105": [7.7, 9.01, 9.91]}}, "gap_in_hse06_ev": 2.5, "gap_in_r2scan_ev": 1.34, "levels": [{"charges": "+1/0", "above_valence_edge_in_hse06_ev": null, "below_conduction_edge_in_hse06_ev": null, "notes_on_hse06": ["Here there is no value, as a carrier is spread over the cell at charge 0."]}, {"charges": "0/−1", "above_valence_edge_in_hse06_ev": null, "below_conduction_edge_in_hse06_ev": null, "notes_on_hse06": ["Here there is no value, as a carrier is spread over the cell at charge 0 and −1."]}], "states_in_hse06": [{"charge": "+1", "unpaired_electrons": 0, "lowest_of_the_charges_tried_at_fermi_levels": "throughout the gap", "formation_energy_in_r2scan_ev": -0.91, "correction_included_in_hse06_ev": 0.18, "bonds_of_the_added_Ge": "O at 1.73, O at 1.74, O at 1.77, O at 1.79 Å", "unpaired_electrons_tried_in_either_method": [0], "starts": {"HSE06": 1, "r²SCAN": 6}, "largest_force_ev_per_angstrom": 0.021, "relaxed_positions_of_atoms_that_moved_over_0.15_angstrom": {"O83": [9.31, 8.65, 9.6]}}, {"charge": "0", "unpaired_electrons": 1, "carriers": "some spread over the cell", "bonds_of_the_added_Ge": "O at 1.73, O at 1.75, O at 1.77, O at 1.79 Å", "atoms_with_most_spin": [{"atom": "In18", "spin": 0.03, "from_the_added_atom_angstrom": 5.3, "bonds": "O at 2.09, O at 2.13, O at 2.16, O at 2.27, O at 2.33, O at 2.45 Å"}], "unpaired_electrons_tried_in_either_method": [1], "starts": {"HSE06": 2, "r²SCAN": 11}, "largest_force_ev_per_angstrom": 0.005, "relaxed_positions_of_atoms_that_moved_over_0.15_angstrom": {"O83": [9.31, 8.65, 9.6]}}, {"charge": "−1", "unpaired_electrons": 0, "carriers": "some spread over the cell", "bonds_of_the_added_Ge": "O at 1.73, O at 1.75, O at 1.77, O at 1.79 Å", "other_minima": [{"uncorrected_energy_over_this_in_hse06_ev": 0.76, "unpaired_electrons": 2}], "unpaired_electrons_tried_in_either_method": [0, 2], "starts": {"HSE06": 2, "r²SCAN": 20}, "largest_force_ev_per_angstrom": 0.025, "relaxed_positions_of_atoms_that_moved_over_0.15_angstrom": {"O83": [9.32, 8.65, 9.61]}}]}